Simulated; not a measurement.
{"formula": "Ag2ZnSnTe4", "space_group": "I-4", "property": "piezoelectric response", "method": {"name": "r²SCAN+rVV10, from the Berry phases and stresses of strained cells, the Born charges and the vibrations at Γ, at 0 K, with the response to a field in r²SCAN", "program": "dft", "known_error": "In our tests of r²SCAN on three crystals like wurtzite, d₃₃ was 2 to 20% from the measured one, and a soft crystal's coefficients, or those whose electrons' and atoms' parts largely cancel, can be much further off."}, "notes": ["The coefficients are the independent ones of one domain, in Voigt's notation, with x along a and y in the plane of a and b. e is for a held strain, and d for a free crystal.", "The remaining notes are on the crystal's structure and ground state.", "The ground state's two gaps alone don't show whether spin–orbit coupling has inverted the bands.", "r²SCAN+rVV10 puts Cu's and Ag's filled d levels too high, so such a compound's gap is typically 0.6 to 1.1 eV too narrow, and can close.", "With spin–orbit coupling a gap in r²SCAN+rVV10 is usually too narrow, unless the bands are inverted, so it needn't be nearer the real one than the gap without."], "caution": "Some of these results are doubtful; see the notes after them.", "structure": {"cell": {"a": 6.388, "c": 12.38}, "sites": [["Ag", "2a", 0, 0, 0], ["Ag", "2c", 0, 0.5, 0.25], ["Zn", "2b", 0, 0, 0.5], ["Sn", "2d", 0, 0.5, 0.75], ["Te", "8g", 0.241, 0.2419, 0.3806]], "relaxed_in": "r²SCAN+rVV10", "starting_structure": "a calculated one, made by putting other elements into a structure from the Materials Project or the Crystallography Open Database and relaxing it with the learned potential PET-OMat"}, "values": {"largest_longitudinal_e_C_per_m2": 0.09, "largest_longitudinal_d_pC_per_N": 2.2, "largest_shear_d_pC_per_N": 4.9, "size_of_hydrostatic_d_pC_per_N": 0.0, "largest_longitudinal_g_mV_m_per_N": 18.7, "largest_thickness_coupling_k2_percent": 0.1, "largest_shear_thickness_coupling_k2_percent": 0.4, "largest_clamped_film_e31f_C_per_m2": 0.11, "largest_harvesting_figure_GPa": 0.1, "e_C_per_m2": {"e14": -0.1, "e15": 0.0, "e31": -0.01, "e36": -0.03}, "d_pC_per_N": {"d14": -4.9, "d15": -0.1, "d31": -0.6, "d36": -1.5}, "elastic_constants_GPa": {"C11": 59.7, "C12": 40.4, "C13": 40.7, "C33": 57.6, "C44": 21.0, "C66": 21.7, "C16": 0.4}}, "ground_state": {"method": "r²SCAN+rVV10", "program": "dft", "energy_above_hull_meV_per_atom": 18, "magnetic_order": "none"}, "notes_on_the_results": {"notes": ["The longitudinal e is largest in size along (x, y, z) = (0.60, 0.56, 0.58), at −0.09 C/m². Of that, +0.60 comes from the electrons with the atoms held, and −0.69 from the atoms' shifts.", "A plate's most nearly longitudinal thickness vibration has a coupling k² of up to 0.1%, with the plate's normal along (x, y, z) = (0.60, 0.56, 0.57). Along it, the static permittivity with the cell held is 13.3, and the stiffness against stretching is 75 GPa. A shear thickness vibration's k² is up to 0.4%, with the normal along (x, y, z) = (0.71, 0.71, 0.00). Its motion is along (x, y, z) = (0.00, 0.00, 1.00), with an e of 0.10 C/m² in size and a stiffness at zero field of 21.0 GPa. The static permittivity along that normal is 13.0.", "In a film that its substrate holds in the plane, the transverse coefficient e₃₁,f, which is the charge on its faces for a stretch in the plane, is up to 0.11 C/m² in size, with the film's normal along (x, y, z) = (0.59, 0.51, 0.62). With that normal, e₃₁,f is +0.11 C/m² for a stretch along (x, y, z) = (−0.30, −0.58, 0.76), against +0.06 for one across that. Of the +0.11, −0.51 comes from the electrons with the atoms held, and +0.62 from the atoms' shifts. The harvesting figure e₃₁,f²/ε is up to 0.1 GPa, with the normal along (x, y, z) = (0.60, 0.51, 0.62), where the film's relative permittivity is 13.3.", "In size, the largest longitudinal d is 2.2 pC/N, along (x, y, z) = (0.61, 0.54, 0.58). The largest voltage coefficient g of a plate with electrodes on its faces, which is d over the free crystal's permittivity, both along its normal, is 18.7 mV m/N, along (x, y, z) = (0.62, 0.54, 0.57). The largest shear coefficient of any cut is 4.9 pC/N in size, with the field along a, and the shear in the plane normal to the field. The crystal isn't polar, so an equal pressure on all sides gives no polarisation.", "The electrons' and the atoms' parts largely cancel, so e and the figures that follow from it are rough.", "Spin–orbit coupling may invert the bands, and these values, which leave it out, could then be far off."]}, "run_times": {"this_property": ["r²SCAN+rVV10 finite-difference Γ-point phonons with their ground state (8 atoms, 144 k-points): 2.0 min on 16 vCPUs (AMD EPYC).", "r²SCAN DFPT permittivity and Born charges with their ground state (8 atoms, 144 k-points, further k-points of its own for the field's response): 7.0 min on 4 vCPUs (Intel Xeon 6975P-C).", "r²SCAN+rVV10 single point with Berry-phase polarisation (8 atoms, 7×7×7 k-mesh): 2.3 min on 4 vCPUs (AMD EPYC).", "r²SCAN+rVV10 single point with Berry-phase polarisation, 4 runs (8 atoms, 7×7×7 k-mesh): 67 s to 2.2 min each on 16 vCPUs (AMD EPYC), summing to 6.9 min.", "Together these used 3.0 vCPU-hours."]}}